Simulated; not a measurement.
{"formula": "Cu3Nb2O8", "space_group": "P-1", "property": "vacancy", "of": {"defect": "Nb vacancy", "charge": 0}, "method": {"name": "r²SCAN supercell, relaxed in a fixed cell", "program": "dft", "known_error": "In 25 pure metals the vacancy's energy was 0.3 eV from the measured one on average and up to 1.1 eV off, and five vacancies other than O's in compounds with a gap were 0.2 to 1.1 eV too low; no alloy or metallic compound was checked, and of magnetic compounds only two oxides, whose O vacancies were 0.3 and 0.9 eV too high."}, "notes": ["Only the neutral defect was calculated, though in a crystal with a gap a charged one may cost less.", "The remaining notes are on the crystal's structure and ground state.", "A crystal with this formula and space group has been made, but this one began from another, predicted structure, and needn't have the same arrangement of atoms.", "r²SCAN can choose the wrong magnetic order, or give one to a crystal that really has none."], "caution": "Some of these results are doubtful; see the notes after them.", "structure": {"cell": {"a": 5.714, "b": 5.289, "c": 6.477, "alpha": 79.1, "beta": 95.11, "gamma": 65.28}, "sites": [["Cu", "1a", 0, 0, 0], ["Cu", "2i", 0.2697, 0.154, 0.3383], ["Nb", "2i", 0.3623, 0.367, 0.8364], ["O", "2i", 0.0984, 0.6996, 0.6807], ["O", "2i", 0.2457, 0.1456, 0.0383], ["O", "2i", 0.314, 0.6083, 0.1068], ["O", "2i", 0.3866, 0.1655, 0.6195]], "relaxed_in": "r²SCAN", "starting_structure": "a calculated one from the Open Quantum Materials Database"}, "values": {"formation_energy_with_its_atom_put_in_its_element_eV": null, "element_as": null, "change_of_net_moment_muB": null}, "ground_state": {"method": "r²SCAN", "program": "dft", "energy_above_hull_meV_per_atom": 89, "magnetic_order": "antiferromagnetic"}, "notes_on_the_results": {"notes": ["Those differ slightly, which adds to the error of any difference between the runs, and can by itself fail a check.", "Its energy isn't settled. Of the 63 atoms over 5.1 Å away, it moves 1 by more than the 0.5 Å that is allowed. The largest such move is Cu's 0.52 Å, so the supercell may be too small for it, or the crystal unstable. In a supercell of 104 atoms that repeats every 10.6 Å, the calculation gave 12.36 eV for the vacancy, against bcc Nb (space group Im-3m). The cell's net moment changed by 1.00 μB. A lone vacancy's energy in this crystal may be very different, so nothing here counts as a value. A learned potential (PET-OMat) gave DFT its first guess. Ten further starting structures for DFT had a new bond or two between the vacancy's anions, or one anion moved into the empty site. Those gave no clearly lower form.", "The remaining notes are on the crystal's structure and ground state.", "The crystal's relaxation moved far from the starting structure.", "Another structure of this formula, one from the Materials Project in space group P-1 too but with its atoms arranged differently, lies 60 meV per atom below the crystal.", "Without a U, the gap in r²SCAN of a compound with moments on an open d shell can be several times too narrow."]}, "run_times": {"this_property": ["The learned potential PET-OMat, relaxations of a supercell with a vacancy (103 atoms, 1 defect position): 4.2 min on 16 vCPUs (AMD EPYC).", "r²SCAN relaxation in a fixed cell, 11 runs (4 k-points, spin-polarised): from 3.0 min (104 atoms, 8 steps) to 20 min (103 atoms, 38 steps) on 16 vCPUs, summing to 87 min.", "r²SCAN relaxation in a fixed cell, 3 runs (103 atoms, 4 k-points, spin-polarised): from 74 min (29 steps) to 81 min (22 steps) on 16 vCPUs (Intel Xeon), summing to 3.9 h.", "r²SCAN single point, 4 runs (spin-polarised): from 14 s (26 atoms, 16 k-points) to 3.1 min (103 atoms, 4 k-points) on 16 vCPUs (Intel Xeon), summing to 6.7 min.", "Together these used 89 vCPU-hours.", "Its runs, timed or not, include those on the perfect crystal, but not any shared ones behind its element's energy."]}}